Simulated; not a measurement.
{"formula": "CsTiP2O7", "space_group": "P2_1/c", "property": "magnetic ground state among collinear orders", "method": {"name": "r²SCAN+U (U = 1.4 eV on Ti)", "program": "dft", "known_error": "On oxides and halides with a U in our tests, it told rightly whether a magnet has a net moment or is an antiferromagnet in 158 of 184, missed measured ordered moments by 0.3 μB on average, and gave an order to 10 of 11 that really have none. Its competing phases and elements may have used any of our builds. Put on one zero, their energies agreed within 0.13 meV per atom in nine of ten, but about one magnetic run in fifty ended in another state."}, "notes": ["The moments are spins alone, and a site's is that within a sphere whose radius is about 0.4 of its atom's shortest bond.", "A U can give moments to a compound with one d electron that really has none, as it does the metal SrVO₃, and VO₂, whose ions really pair."], "caution": "Some of these results are doubtful; see the notes after them.", "values": {"magnetic_order": "ferromagnetic", "kind_of_order_is_decided_in_this_method": false, "net_moment_μB_per_formula_unit": 1.0, "magnetisation_T": 0.072, "site_moments_μB": {"Ti": 0.72}, "list_of_orders": [{"order": "spins opposed in none of the Ti–Ti pairs at 5.18 Å, half at 5.37 Å and none at 6.50 Å", "energy_meV_per_magnetic_atom": -0.1}, {"order": "spins opposed in all of the Ti–Ti pairs at 5.18 Å, half at 5.37 Å and all at 6.50 Å", "energy_meV_per_magnetic_atom": -0.1}, {"order": "parallel spins", "energy_meV_per_magnetic_atom": 0}, {"order": "spins opposed in half of the Ti–Ti pairs at 5.18 Å, none at 5.37 Å and all at 6.50 Å", "energy_meV_per_magnetic_atom": 0.1}]}, "structure": {"cell": {"a": 7.774, "b": 10.297, "c": 8.375, "beta": 104.73}, "sites": [["Cs", "4e", 0.1976, 0.1982, 0.0455], ["Ti", "4e", 0.2393, 0.6016, 0.2586], ["P", "4e", 0.1316, 0.5955, 0.8311], ["P", "4e", 0.4267, 0.6293, 0.6822], ["O", "4e", 0.0057, 0.0016, 0.7654], ["O", "4e", 0.0912, 0.7337, 0.7685], ["O", "4e", 0.1573, 0.5852, 0.0157], ["O", "4e", 0.3194, 0.5539, 0.797], ["O", "4e", 0.3215, 0.6036, 0.5054], ["O", "4e", 0.3896, 0.0699, 0.7747], ["O", "4e", 0.4357, 0.7276, 0.2277]], "relaxed_in": "r²SCAN+U (U = 1.4 eV on Ti)", "starting_structure": "a measured one from the Crystallography Open Database"}, "ground_state": {"method": "r²SCAN+U", "program": "dft", "energy_above_hull_meV_per_atom": 0}, "notes_on_the_results": {"notes": ["By their coarse meshes of k-points, the list's energies can be several meV off.", "The lowest orders that were compared lie within 1 meV per magnetic atom of each other, so in this method the crystal would order only below about 10 K, if at all, unless other pairs of spins couple more strongly.", "The magnetic order is undecided, since the lowest states are too close to rank with confidence. One of them has opposed spins and no net moment, and the values are for another.", "No state is clearly lower than this one, of those found from 14 collinear starts. The list's distances and energies, per Ti, are from rougher runs with fewer k-points, on the structure relaxed from parallel spins. With the full k-points, and relaxed only where that promised a gain, the best other state lies 0.1 meV per Ti lower. That is so slight that parallel spins are shown by convention. The gap depends on the order: in r²SCAN+U and on the same k-points, another state, with opposed spins and no net moment, has a gap that is 0.09 eV wider. In the rougher runs, an opposed order at −0.1 meV per Ti has a gap in r²SCAN+U that is 0.18 eV wider than parallel spins'. The list leaves out further states, from +0.1 up.", "The electrons with a U may settle in several states, and this is the lowest that a search found in this cell."]}}